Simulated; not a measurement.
{"formula": "AgInTeSe", "space_group": "I2_12_12_1", "property": "Seebeck coefficient against doping and temperature", "of": {"carriers": "electrons"}, "method": {"name": "Boltzmann equation at a constant relaxation time, on HSE06's bands with spin–orbit coupling, as our own script fitted them to its levels and r²SCAN's", "program": "The DFT code and BoltzTraP2 26.3.1", "known_error": "In our tests on 16 doped crystals with gaps under 1 eV in r²SCAN, it missed 66 measured coefficients by 20 μV/K in the median, and nine in ten by under 70."}, "notes": ["BoltzTraP2 interpolated the bands from 166 k-points that symmetry leaves distinct, and misses further points near the edges by about 2 meV.", "Each mass is that of one parabolic band with as many electrons and the same conductivity or Seebeck coefficient. Those are of the electrons alone, and count the undoped crystal's own among them.", "The values without an axis are for grains of all orientations side by side.", "While one sign of carrier conducts, the coefficient depends on how the relaxation time changes with energy, and not on its length. The second set of values has scattering in proportion to the density of states, which in doped crystals missed measurements by more, nearly always falling short, and sometimes had the wrong sign.", "The highest power factor is sought among the dopings of 10¹⁷ to 10²¹ per cm³ that give the coefficient the carriers' own sign, and leave the Fermi level within 0.5 eV of the gap.", "Doping only moves the Fermi level in the static crystal's bands, which is crude at 10²¹ per cm³. Phonon drag and polarons are left out, and whether the crystal can be so doped or so heated isn't calculated.", "The remaining notes are on the crystal's structure and ground state.", "r²SCAN+rVV10 puts Cu's and Ag's filled d levels too high, so such a compound's gap is typically 0.6 to 1.1 eV too narrow, and can close.", "With spin–orbit coupling a gap in r²SCAN+rVV10 is usually too narrow, so it needn't be nearer the real one than the gap without."], "caution": "Some of these results are doubtful; see the notes after them.", "structure": {"cell": {"a": 6.239, "b": 6.37, "c": 12.242}, "sites": [["Ag", "4c", 0, 0.25, 0.1101], ["In", "4c", 0, 0.25, 0.6203], ["Te", "4a", 0.7618, 0, 0.25], ["Se", "4b", 0.25, 0.9871, 0]], "relaxed_in": "r²SCAN+rVV10", "starting_structure": "a calculated one from the Materials Project"}, "values": {"net_doping_per_cm3": [1e+18, 1e+19, 1e+20, 1e+21], "seebeck_coefficient_microvolt_per_K": {"300 K": [-194, -64, null, null], "600 K": [-285, -121, null, null], "900 K": [-341, -168, -63, null]}, "seebeck_coefficient_with_scattering_by_density_of_states_microvolt_per_K": {"300 K": [-141, -28, null, null], "600 K": [-222, -65, null, null], "900 K": [-273, -100, -2, null]}, "seebeck_coefficient_by_axis_microvolt_per_K": {"a": {"300 K": [-193, -64, null, null], "600 K": [-284, -120, null, null], "900 K": [-340, -167, -62, null]}, "b": {"300 K": [-194, -65, null, null], "600 K": [-286, -121, null, null], "900 K": [-341, -168, -63, null]}, "c": {"300 K": [-194, -64, null, null], "600 K": [-285, -121, null, null], "900 K": [-341, -167, -62, null]}}, "conductivity_over_relaxation_time_1e18_per_ohm_m_s": {"300 K": [0.28, 2.3, null, null], "600 K": [0.25, 2.1, null, null], "900 K": [0.22, 2.0, 12, null]}, "conductivity_over_relaxation_time_by_axis_1e18_per_ohm_m_s": {"a": {"300 K": [0.29, 2.4, null, null], "600 K": [0.26, 2.2, null, null], "900 K": [0.23, 2.0, 13, null]}, "b": {"300 K": [0.26, 2.1, null, null], "600 K": [0.23, 2.0, null, null], "900 K": [0.21, 1.8, 12, null]}, "c": {"300 K": [0.29, 2.4, null, null], "600 K": [0.25, 2.2, null, null], "900 K": [0.23, 2.0, 13, null]}}, "undoped_seebeck_coefficient_microvolt_per_K": {"600 K": -497, "900 K": -330}, "undoped_seebeck_coefficient_with_scattering_by_density_of_states_microvolt_per_K": {"600 K": -676, "900 K": -445}, "undoped_seebeck_coefficient_by_axis_microvolt_per_K": {"a": {"600 K": -499, "900 K": -332}, "b": {"600 K": -488, "900 K": -320}, "c": {"600 K": -504, "900 K": -338}}, "undoped_conductivity_over_relaxation_time_1e18_per_ohm_m_s": {"600 K": 0.0012, "900 K": 0.032}, "undoped_conductivity_over_relaxation_time_by_axis_1e18_per_ohm_m_s": {"a": {"600 K": 0.0013, "900 K": 0.033}, "b": {"600 K": 0.0012, "900 K": 0.03}, "c": {"600 K": 0.0013, "900 K": 0.033}}, "undoped_carriers_of_each_sign_per_cm3": {"600 K": 4200000000000000.0, "900 K": 1.2e+17}, "fermi_level_above_the_conduction_band_bottom_eV": {"300 K": [0.02, 0.16, null, null], "600 K": [-0.03, 0.14, null, null], "900 K": [-0.11, 0.11, 0.5, null]}, "conductivity_mass_in_electron_masses": {"300 K": [0.1, 0.12, null, null], "600 K": [0.11, 0.13, null, null], "900 K": [0.13, 0.14, 0.23, null]}, "seebeck_mass_in_electron_masses": {"300 K": [0.091, 0.1, null, null], "600 K": [0.097, 0.11, null, null], "900 K": [0.1, 0.11, 0.15, null]}, "highest_power_factor_over_relaxation_time_1e10_W_per_m_K2_s": {"300 K": 1.1, "600 K": 3.1, "900 K": 5.7}, "doping_at_that_power_factor_per_cm3": {"300 K": 2e+18, "600 K": 8e+18, "900 K": 2e+19}, "seebeck_coefficient_at_that_power_factor_microvolt_per_K": {"300 K": -133, "600 K": -134, "900 K": -132}, "gap_of_these_bands_eV": 0.81}, "ground_state": {"method": "r²SCAN+rVV10", "program": "dft", "energy_above_hull_meV_per_atom": 11, "magnetic_order": "none"}, "notes_on_the_results": {"notes": ["The bands are r²SCAN's, corrected by a fit to HSE06's own levels at 36 k-points. Near the edges the fit misses a point that is left out of it by about 4 meV, on average.", "The bands have a gap of 0.81 eV, against a gap of 0.37 eV in r²SCAN with spin–orbit coupling. HSE06 was made self-consistent on a thin k-mesh, which can widen a narrow gap by about 0.05 eV.", "Within 0.3 eV of their bottom, the conduction bands have minima at Γ (one valley).", "The undoped values hang on the gap, and the coefficient above all on the assumption that electrons and holes have the same relaxation time. At 600 K they hold only for a perfect crystal, since a real one's defects can outnumber so few carriers. At 300 K the gap is too wide for the sums to give them.", "A null Seebeck coefficient at one doping is where the Fermi level would lie over 0.5 eV beyond the gap, which wasn't calculated."]}, "run_times": {"this_property": ["r²SCAN single point, 2 runs (8 atoms): 9 s (36 k-points) and 19 s (147 k-points) on 4 vCPUs (AMD EPYC).", "r²SCAN single point with band energies, 2 runs (8 atoms, 96 k-points): 11 s (bands at 4 k-points) and 33 s (bands at 95 k-points) on 4 vCPUs (AMD EPYC).", "r²SCAN+SOC single point with band energies, 5 runs (8 atoms, 75 k-points): from 17 s (bands at 6 k-points) to 48 s (bands at 77 k-points) on 16 vCPUs (AMD EPYC), summing to 2.7 min.", "Gaussian-process model of a hybrid's correction to the bands, 3 runs: 2 s each on 4 vCPUs (AMD EPYC), summing to 6 s.", "HSE06+SOC single point with band energies, 2 runs (8 atoms, 16 k-points, light settings): 3.7 min (bands at 12 k-points) and 4.7 min (bands at 18 k-points) on 16 vCPUs (AMD EPYC).", "BoltzTraP2, band interpolation and Boltzmann transport (8 atoms, 8 bands, 166 irreducible k-points): 11 s on 4 vCPUs (AMD EPYC).", "BoltzTraP2, band interpolation and search for valleys (8 atoms, 8 bands, 166 irreducible k-points): 11 s on 4 vCPUs (AMD EPYC).", "Together these used 3.1 vCPU-hours."]}}